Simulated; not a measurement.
{"formula": "Sr2Ti6O11N2", "space_group": "Cm", "property": "electric field gradients and quadrupole couplings", "method": {"name": "r²SCAN", "program": "dft", "known_error": "In our tests on 74 crystals, 83 quadrupole couplings of various elements lay typically 10% from the measured ones, and within 25% four times in five, though small ones can be far off."}, "notes": ["The gradients are for atoms at rest. Vzz is the tensor's principal value of largest size. A coupling is the size of eQVzz/h, for the isotope's tabulated quadrupole moment Q (Stone, IAEA, INDC(NDS)-0833, 2021). A site's number counts its element's sites in the structure's order.", "The remaining notes are on the crystal's structure and ground state.", "The gap in r²SCAN is typically 20 to 30% too narrow, by our tests."], "caution": "Some of these results are doubtful; see the notes after them.", "structure": {"cell": {"a": 15.09, "b": 3.804, "c": 9.232, "beta": 97.84}, "sites": [["Sr", "2a", 0, 0, 0], ["Sr", "2a", 0.0973, 0, 0.5472], ["Ti", "2a", 0.306, 0, 0.9872], ["Ti", "2a", 0.3886, 0, 0.3228], ["Ti", "2a", 0.4341, 0, 0.6767], ["Ti", "2a", 0.6653, 0, 0.8557], ["Ti", "2a", 0.7186, 0, 0.2009], ["Ti", "2a", 0.7861, 0, 0.5291], ["O", "2a", 0.254, 0, 0.1914], ["O", "2a", 0.3078, 0, 0.5144], ["O", "2a", 0.3906, 0, 0.8605], ["O", "2a", 0.4324, 0, 0.154], ["O", "2a", 0.4827, 0, 0.468], ["O", "2a", 0.6211, 0, 0.0627], ["O", "2a", 0.6782, 0, 0.3776], ["O", "2a", 0.7126, 0, 0.6633], ["O", "2a", 0.7978, 0, 0.0189], ["O", "2a", 0.8502, 0, 0.3335], ["O", "2a", 0.9074, 0, 0.645], ["N", "2a", 0.1949, 0, 0.8733], ["N", "2a", 0.5496, 0, 0.7603]], "relaxed_in": "r²SCAN", "starting_structure": "a calculated one from the Materials Project"}, "values": {"sites": {"Sr1": {"Vzz_1e21_V_per_m2": 5.42, "asymmetry": 1.0, "isotope": "87Sr", "quadrupole_coupling_size_MHz": 39.9, "highest_NQR_line_MHz": 6.09}, "Sr2": {"Vzz_1e21_V_per_m2": 5.19, "asymmetry": 0.85, "isotope": "87Sr", "quadrupole_coupling_size_MHz": 38.3, "highest_NQR_line_MHz": 5.99}, "Ti1": {"Vzz_1e21_V_per_m2": 3.15, "asymmetry": 0.33, "isotope": "49Ti", "quadrupole_coupling_size_MHz": 18.8, "highest_NQR_line_MHz": 3.99}, "Ti2": {"Vzz_1e21_V_per_m2": -4.58, "asymmetry": 0.15, "isotope": "49Ti", "quadrupole_coupling_size_MHz": 27.4, "highest_NQR_line_MHz": 5.85}, "Ti3": {"Vzz_1e21_V_per_m2": 1.94, "asymmetry": 0.44, "isotope": "49Ti", "quadrupole_coupling_size_MHz": 11.6, "highest_NQR_line_MHz": 2.43}, "Ti4": {"Vzz_1e21_V_per_m2": -5.86, "asymmetry": 0.64, "isotope": "49Ti", "quadrupole_coupling_size_MHz": 35.0, "highest_NQR_line_MHz": 7.17}, "Ti5": {"Vzz_1e21_V_per_m2": -4.17, "asymmetry": 0.15, "isotope": "49Ti", "quadrupole_coupling_size_MHz": 24.9, "highest_NQR_line_MHz": 5.33}, "Ti6": {"Vzz_1e21_V_per_m2": 3.06, "asymmetry": 0.75, "isotope": "49Ti", "quadrupole_coupling_size_MHz": 18.3, "highest_NQR_line_MHz": 3.68}, "O1": {"Vzz_1e21_V_per_m2": 2.26, "asymmetry": 0.15, "isotope": "17O", "quadrupole_coupling_size_MHz": 1.4, "highest_NQR_line_MHz": 0.418}, "O2": {"Vzz_1e21_V_per_m2": -1.34, "asymmetry": 0.91, "isotope": "17O", "quadrupole_coupling_size_MHz": 0.83, "highest_NQR_line_MHz": 0.223}, "O3": {"Vzz_1e21_V_per_m2": -1.66, "asymmetry": 0.54, "isotope": "17O", "quadrupole_coupling_size_MHz": 1.03, "highest_NQR_line_MHz": 0.294}, "O4": {"Vzz_1e21_V_per_m2": -1.54, "asymmetry": 0.03, "isotope": "17O", "quadrupole_coupling_size_MHz": 0.953, "highest_NQR_line_MHz": 0.286}, "O5": {"Vzz_1e21_V_per_m2": -1.17, "asymmetry": 0.11, "isotope": "17O", "quadrupole_coupling_size_MHz": 0.723, "highest_NQR_line_MHz": 0.216}, "O6": {"Vzz_1e21_V_per_m2": -0.8, "asymmetry": 0.53, "isotope": "17O", "quadrupole_coupling_size_MHz": 0.494, "highest_NQR_line_MHz": 0.141}, "O7": {"Vzz_1e21_V_per_m2": -1.39, "asymmetry": 0.3, "isotope": "17O", "quadrupole_coupling_size_MHz": 0.858, "highest_NQR_line_MHz": 0.253}, "O8": {"Vzz_1e21_V_per_m2": 1.15, "asymmetry": 0.53, "isotope": "17O", "quadrupole_coupling_size_MHz": 0.714, "highest_NQR_line_MHz": 0.204}, "O9": {"Vzz_1e21_V_per_m2": -0.44, "asymmetry": 0.4, "isotope": "17O", "quadrupole_coupling_size_MHz": 0.27, "highest_NQR_line_MHz": 0.079}, "O10": {"Vzz_1e21_V_per_m2": 2.33, "asymmetry": 0.54, "isotope": "17O", "quadrupole_coupling_size_MHz": 1.44, "highest_NQR_line_MHz": 0.412}, "O11": {"Vzz_1e21_V_per_m2": -2.17, "asymmetry": 0.67, "isotope": "17O", "quadrupole_coupling_size_MHz": 1.35, "highest_NQR_line_MHz": 0.376}, "N1": {"Vzz_1e21_V_per_m2": -1.42, "asymmetry": 0.88, "Vzz_axis": "towards a neighbouring Ti", "isotope": "14N", "quadrupole_coupling_size_MHz": 0.704, "highest_NQR_line_MHz": 0.683}, "N2": {"Vzz_1e21_V_per_m2": -2.87, "asymmetry": 0.39, "Vzz_axis": "towards a neighbouring Ti", "isotope": "14N", "quadrupole_coupling_size_MHz": 1.42, "highest_NQR_line_MHz": 1.2}}}, "ground_state": {"method": "r²SCAN", "program": "dft", "energy_above_hull_meV_per_atom": 41, "magnetic_order": "none"}, "notes_on_the_results": {"notes": ["By Löwdin's projections, N1's p orbital along the axis of Vzz holds 1.41 electrons, and the two across it 1.37 each on average; N2's p orbital along the axis of Vzz holds 1.37 electrons, and the two across it 1.38 each on average. These counts move charge from anions to cations, so they compare only between sites with like neighbours, and to about 0.03 electron. In our tests an imbalance of under 0.2 electron followed the gradient poorly.", "Where the asymmetry is near 1, Vzz's sign and axis say little."]}, "run_times": {"this_property": ["r²SCAN single point with electric field gradients (21 atoms, 150 k-points): 19 s on 16 vCPUs (AMD EPYC).", "r²SCAN single point (21 atoms, 150 k-points): 26 s on 16 vCPUs (AMD EPYC).", "Together these used 12 vCPU-minutes."]}}